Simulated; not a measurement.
{"formula": "Li6TlIrO6", "space_group": "R-3m", "property": "electric field gradients and quadrupole couplings", "method": {"name": "r²SCAN", "program": "dft", "known_error": "These runs use the DFT code's usual PAW data, as the ground state did."}, "notes": ["The gradients are for atoms at rest. Vzz is the tensor's principal value of largest size. A coupling is the size of eQVzz/h, for the isotope's tabulated quadrupole moment Q (Stone, IAEA, INDC(NDS)-0833, 2021).", "Spin–orbit coupling is left out, which can move the gradients at and beside Tl and Ir. In our tests it moved some heavy elements' by next to nothing, and Bi's in Bi₂Se₃ by over half.", "We haven't compared a gradient at Tl with measurement, so the known error doesn't cover it.", "The gradient at Ir depends on how its open d shell is filled, which spin–orbit coupling, left out here, can change. In our tests on four salts of Fe with nearly degenerate d orbitals, the splittings were mostly 1.6 to 3 times too large.", "The remaining notes are on the crystal's structure and ground state.", "The magnetic orders were compared without spin–orbit coupling, which is strong on Ir, and can change which is lowest.", "r²SCAN can choose the wrong magnetic order, or give one to a crystal that really has none."], "caution": "The crystal's structure or ground state is in some doubt; see the notes after the results.", "values": {"sites": {"Li": {"Vzz_1e21_V_per_m2": 0.177, "asymmetry": 0.32, "isotope": "7Li", "quadrupole_coupling_size_MHz": 0.171, "highest_NQR_line_MHz": 0.087}, "Tl": {"Vzz_1e21_V_per_m2": -5.24, "asymmetry": 0.49}, "Ir": {"Vzz_1e21_V_per_m2": 28.9, "asymmetry": 0.29, "Vzz_axis": "at 21° to its shortest bond (to O)", "isotope": "191Ir", "quadrupole_coupling_size_MHz": 569, "highest_NQR_line_MHz": 289}, "O": {"Vzz_1e21_V_per_m2": 8.9, "asymmetry": 0.52, "isotope": "17O", "quadrupole_coupling_size_MHz": 5.51, "highest_NQR_line_MHz": 1.58}}}, "structure": {"cell": {"a": 8.204, "c": 7.175}, "sites": [["Li", "18f", 0.3403, 0, 0], ["Tl", "3b", 0, 0, 0.5], ["Ir", "3a", 0, 0, 0], ["O", "18h", 0.1167, 0.8833, 0.1556]], "relaxed_in": "r²SCAN", "starting_structure": "a calculated one, made by putting other elements into a structure from the Materials Project or the Crystallography Open Database and relaxing it with the learned potential PET-OMat"}, "ground_state": {"method": "r²SCAN", "program": "dft", "energy_above_hull_meV_per_atom": 32, "magnetic_order": "antiferromagnetic"}, "notes_on_the_results": {"notes": ["By Löwdin's projections in the DFT code, Ir's d orbitals hold 6.76 electrons, and dxy + dx²−y² − (dxz + dyz)/2 − dz² is +0.47, with z along the axis of Vzz. These counts move charge from anions to cations, so they compare only between sites with like neighbours, and to about 0.03 electron. A positive imbalance makes Vzz more positive, but uneven p orbitals, which aren't counted, often outweigh it.", "The gradient at Ir is less sure than the known error says.", "The gradients are those of the magnetic state, whose order, uneven filling of the orbitals or slight distortion can give a site a gradient or an asymmetry that the structure's symmetry forbids. Where it makes a site's atoms differ, the largest is given. Vzz runs from +0.16 to +0.18 at Li and from +6.70 to +8.90 at O. An NQR line leaves out the hyperfine field of that order, which would split it.", "The remaining notes are on the crystal's structure and ground state.", "A distortion to a lower symmetry strains the crystal by up to 1.0% and shifts atoms by up to 0.03 Å, which is averaged out in the structure that is given.", "Without a U, the gap in r²SCAN of a compound with moments on an open d shell can be several times too narrow."]}, "run_times": {"this_property": ["r²SCAN single point with electric field gradients (28 atoms, 168 k-points, spin-polarised): 29 s on 16 vCPUs (Intel Xeon).", "r²SCAN single point (28 atoms, 168 k-points, spin-polarised): 41 s on 16 vCPUs (Intel Xeon).", "Together these used 19 vCPU-minutes."]}}